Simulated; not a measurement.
{"material": "amorphous ZrO₂", "defect": "Br in place of O", "method": "These results are calculated by density functional theory, in the hybrid HSE06 unless a key names another functional. The film is modelled by 6 periodic cells, with no surface, which were chosen from 12 for a low energy and a wide gap. First the learned potential PET-MAD-S 1.6 quenched them from the melt at about 70 K/ps, with springs to keep hot anions from pairing. r²SCAN then aged each by keeping whichever of over 100 local disturbances lowered it, and r²SCAN+rVV10 relaxed it to zero stress. Plain r²SCAN then relaxed its atoms once more. Each site is a random O atom of a cell. The film only relaxes about the defect, and isn't melted or annealed with it, so an impurity that was there during growth may be bonded otherwise. Our plane-wave PAW DFT code relaxed each charge at fixed volume and spin, first in r²SCAN (500 eV) from distorted starts and from the neighbouring charges' structures, and then in HSE06 (450 eV) from the best of those, at Γ. Spin–orbit coupling and zero-point motion are left out. Charged cells have Kumagai and Oba's correction, and vertical levels that of Gake et al., both in our own code, with the film's dielectric constants from perturbation theory in r²SCAN, at Γ in one to three of its cells.", "known_error": "In our tests, mostly on vacancies, H and main-group guests in oxides and nitrides, a site's thermodynamic level in HSE06 moved by 0.05 eV in VASP at the same structures (root mean square), by 0.2 in a cell four times as large, and by 0.2 with 60% more starts, which moved a mean of six sites by 0.1. Most hardly moved, and a few by 1 eV or more. Those starts moved HSE06's vertical levels by 0.4 eV, and formation energies in both HSE06 and r²SCAN by 0.2, apart from two sites in Si₃N₄. Where we compared them, HSE06's gaps of such cells lay from about 1.5 eV under measured ones (SiO₂ and AlN) to about 1 over (Nb₂O₅), so whether a level near an edge is in a real film's gap isn't settled.", "check_against_measurements": "In HSE06, eleven vertical levels in amorphous oxides were 0.9 eV from measured absorption, photoemission and detrapping energies (root mean square), which misses our bar of 0.6, though an absorption also has the attraction that these leave out. The error in a change was 1.2 eV, against 2.1 for predicting none. HSE06's thermodynamic levels in two silicate glasses failed against redox potentials in melts: under 80% of pairs were in order, and changes were worse than predicting none. A melt compensates each charge and these cells don't, and the errors follow the defect's charge, by about 1 eV for each unit.", "definitions": "A level is the Fermi level at which two relaxed charges are equal in energy, whatever barrier lies between them. A vertical level keeps the atoms of its first charge, and has no attraction between electron and hole. Each method's edges are its own highest filled and lowest empty levels of the same cell with nothing added. They can be tail states, and they and the film's own traps can lie on the miscoordinated atoms that a fast quench leaves. U is the level at which a charge gains an electron less that at which it loses one. It is given only at sites where every carrier is on or beside the defect, so its mean needn't be the difference of the mean levels. A carrier counts as spread if under about half of it lies in a sphere of 15 atoms' volume. So small a cell can't hold a shallow, hydrogen-like state. A state with no unpaired electron is spin-restricted. Each method has its own state of each charge, which is the lowest that it found, except that one with a spread carrier has to be 0.7 eV lower to count, and one with a carrier trapped elsewhere 0.5 eV. Charges that weren't tried can be lower, as the film itself can trap further carriers. A bond is any contact within 0.45 Å of the covalent radii's sum that no third atom bridges at over 80°. Formation energies have the Fermi level at the method's own valence edge, and exchange atoms with solid Br₂ and O₂ molecules. They leave out what the glass itself gained, where undoing the defect shows a gain. An atom's spin or share is that in its Voronoi cell.", "charges_tried": ["+1", "0", "−1"], "site": "5 of 6", "place_angstrom": [5.74, 7.42, 6.9], "bonds_of_the_O_that_was_there_in_r2scan": "Zr at 2.07, Zr at 2.09, Zr at 2.35 Å", "the_host_cells_atoms_by_number_of_bonds_in_r2scan": {"O": {"2": 2, "3": 42, "4": 27, "5": 1}, "Zr": {"5": 1, "6": 13, "7": 16, "8": 6}}, "structure_before_relaxing_made_from_the_r2scan_host": {"lattice_angstrom": [[11.204, 0.225, 0.148], [0.222, 10.818, -0.21], [0.147, -0.21, 11.094]], "positions_angstrom": {"O1": [10.89, 10.2, 6.5], "O2": [0.36, 4.47, 8.98], "O3": [2.7, 1.7, 4.26], "O4": [1.97, 10.28, 7.81], "O5": [10.08, 2.82, 10.54], "O6": [5.48, 2.83, 4.78], "O7": [5.04, 0.45, 3.21], "O8": [6.17, 8.89, 4.09], "O9": [1.92, 9.09, 10.5], "O10": [4.14, 3.15, 9.76], "O11": [0.84, 1.11, 2.37], "O12": [7.77, 1.85, 2.73], "O13": [2.63, 1.55, 0.39], "O14": [1.19, 3.8, 0.32], "O15": [4.67, 7.08, 9.78], "O16": [3.24, 2.9, 6.46], "O17": [1.28, 7.68, 4.29], "O18": [2.52, 5.21, 7.84], "O19": [7.47, 0.06, 6.06], "O20": [2.7, 5.44, 1.47], "O21": [10.28, 1.81, 4.56], "O22": [6.87, 7.38, 0.7], "O23": [0.3, 4.13, 6.04], "O24": [10.19, 2.56, 7.76], "O25": [10.8, 9.93, 1.43], "O26": [4.38, 7.54, 1.71], "O27": [7.12, 6.85, 3.22], "O28": [11.03, 7.25, 10.78], "O29": [4.79, 0.23, 5.97], "O30": [9.69, 4.94, 4.52], "O31": [9.7, 10.87, 9.05], "O32": [9.7, 5.46, 0.85], "O33": [10.07, 2.91, 2.05], "O34": [9.14, 7.84, 1.9], "O35": [2.51, 10.11, 5.38], "O36": [2.15, 5.13, 4.26], "O37": [9.0, 8.88, 10.55], "O38": [9.23, 0.97, 0.76], "O39": [6.36, 2.26, 7.9], "O40": [8.51, 8.19, 6.68], "O41": [6.8, 10.05, 9.03], "O42": [8.43, 10.26, 3.4], "O43": [9.81, 7.74, 4.38], "O44": [4.18, 0.34, 8.48], "O45": [7.2, 5.64, 5.64], "O46": [0.42, 6.78, 6.59], "O47": [3.89, 7.79, 4.62], "O48": [4.35, 9.53, 10.66], "O49": [1.83, 1.82, 8.64], "O50": [10.95, 10.18, 3.94], "O51": [1.6, 7.66, 1.62], "O52": [2.91, 10.03, 2.82], "O53": [8.48, 4.42, 7.31], "O54": [7.82, 2.66, 5.45], "O55": [4.72, 5.53, 3.45], "O56": [4.66, 5.13, 5.95], "O57": [7.32, 7.23, 9.29], "O58": [0.99, 1.46, 6.32], "O59": [2.79, 7.69, 7.61], "O60": [0.53, 0.34, 10.2], "O61": [7.14, 1.96, 10.75], "O62": [0.31, 8.46, 8.47], "O63": [6.81, 9.99, 0.74], "O64": [9.6, 6.25, 8.82], "O65": [7.54, 4.67, 2.09], "O66": [2.15, 6.25, 10.26], "O67": [5.98, 4.94, 8.21], "O68": [3.77, 3.03, 2.38], "O69": [11.19, 6.23, 2.79], "O70": [7.97, 4.44, 10.28], "O71": [5.27, 4.54, 0.44], "Zr72": [6.42, 3.89, 6.37], "Zr73": [3.07, 7.94, 0.08], "Zr74": [6.74, 1.24, 4.27], "Zr75": [5.82, 5.89, 1.76], "Zr76": [6.13, 8.51, 10.31], "Zr77": [9.62, 4.12, 9.04], "Zr78": [8.42, 3.24, 0.89], "Zr79": [3.2, 1.03, 2.34], "Zr80": [0.26, 2.06, 0.53], "Zr81": [7.96, 0.06, 10.62], "Zr82": [11.11, 0.8, 8.26], "Zr83": [11.08, 8.49, 2.81], "Zr84": [0.84, 6.49, 8.65], "Zr85": [8.92, 6.85, 10.73], "Zr86": [10.99, 9.47, 10.43], "Zr87": [6.07, 3.49, 9.68], "Zr88": [9.68, 0.8, 2.75], "Zr89": [4.27, 6.28, 7.85], "Zr90": [3.67, 3.69, 4.51], "Zr91": [6.09, 0.3, 7.6], "Zr92": [0.67, 5.75, 0.69], "Zr93": [7.34, 8.83, 2.36], "Zr94": [0.93, 0.61, 4.47], "Zr95": [1.55, 3.49, 7.53], "Zr96": [9.26, 9.5, 5.44], "Zr97": [7.84, 6.55, 7.5], "Zr98": [3.29, 3.73, 0.51], "Zr99": [2.96, 0.88, 6.88], "Zr100": [2.69, -0.08, 9.9], "Zr101": [9.7, 3.31, 5.79], "Zr102": [1.42, 8.63, 6.53], "Zr103": [9.01, 5.92, 2.86], "Zr104": [5.75, 6.85, 4.9], "Zr105": [2.85, 6.77, 3.14], "Zr106": [4.32, 9.78, 4.24], "Zr107": [0.25, 5.83, 4.84], "Br108": [5.74, 7.42, 6.9]}}, "gap_in_hse06_ev": 5.26, "gap_in_r2scan_ev": 4.09, "levels": [{"charges": "+1/0", "above_valence_edge_in_hse06_ev": 4.66, "below_conduction_edge_in_hse06_ev": 0.6, "above_valence_edge_in_r2scan_ev": 3.79, "notes_on_hse06": ["Here a carrier lies mainly on the film's atoms beyond the defect's first neighbours at charge 0, in a trap that the film has anyway or that the defect made."]}, {"charges": "0/−1", "above_valence_edge_in_hse06_ev": 4.86, "below_conduction_edge_in_hse06_ev": 0.4, "above_valence_edge_in_r2scan_ev": 4.01, "notes_on_hse06": ["Here a carrier lies mainly on the film's atoms beyond the defect's first neighbours at charge 0 and −1, in a trap that the film has anyway or that the defect made."]}], "states_in_hse06": [{"charge": "+1", "unpaired_electrons": 0, "lowest_of_the_charges_tried_at_fermi_levels": "below 4.66 eV", "formation_energy_in_r2scan_ev": -0.18, "correction_included_in_hse06_ev": 0.2, "bonds_of_the_added_Br": "Zr at 2.76, Zr at 3.02, Zr at 3.06, Zr at 3.10, Zr at 3.22 Å", "unpaired_electrons_tried_in_either_method": [0], "starts": {"HSE06": 1, "r²SCAN": 7}, "largest_force_ev_per_angstrom": 0.037, "relaxed_positions_of_atoms_that_moved_over_0.15_angstrom": {"O10": [4.09, 3.99, 9.57], "O13": [2.84, 1.61, 0.32], "O15": [4.72, 6.94, 9.91], "O18": [2.28, 5.11, 7.7], "O45": [7.12, 5.85, 5.77], "O59": [2.67, 7.48, 7.77], "O71": [5.32, 4.31, 0.53], "Zr89": [4.03, 5.81, 8.26], "Zr95": [1.37, 3.37, 7.49], "Zr97": [8.02, 6.56, 7.55], "Zr104": [5.68, 6.81, 4.74], "Br108": [5.48, 8.2, 7.12]}}, {"charge": "0", "unpaired_electrons": 1, "carriers": "some trapped elsewhere in the film", "lowest_of_the_charges_tried_at_fermi_levels": "above 4.66 eV and below 4.86 eV", "formation_energy_in_r2scan_ev": 3.61, "bonds_of_the_added_Br": "Zr at 2.73, Zr at 3.03, Zr at 3.05, Zr at 3.10 Å", "atoms_with_most_spin": [{"atom": "Zr91", "spin": 0.35, "from_the_added_atom_angstrom": 3.1, "bonds": "O at 2.02, O at 2.10, O at 2.11, O at 2.11, O at 2.22, Br at 3.10 Å"}, {"atom": "Zr81", "spin": 0.29, "from_the_added_atom_angstrom": 4.9, "bonds": "O at 2.04, O at 2.06, O at 2.07, O at 2.10, O at 2.19, O at 2.34 Å"}], "other_minima": [{"uncorrected_energy_over_this_in_hse06_ev": 0.35, "unpaired_electrons": 1}], "unpaired_electrons_tried_in_either_method": [1], "starts": {"HSE06": 5, "r²SCAN": 12}, "largest_force_ev_per_angstrom": 0.027, "relaxed_positions_of_atoms_that_moved_over_0.15_angstrom": {"O10": [4.08, 4.01, 9.56], "O13": [2.86, 1.63, 0.31], "O15": [4.69, 6.95, 9.9], "O18": [2.28, 5.12, 7.69], "O29": [4.85, 0.36, 5.92], "O39": [6.23, 2.43, 7.9], "O45": [7.12, 5.86, 5.78], "O52": [2.86, 10.16, 2.91], "O59": [2.69, 7.48, 7.75], "O67": [6.08, 5.08, 8.21], "O68": [3.65, 3.13, 2.4], "O71": [5.31, 4.33, 0.52], "Zr81": [7.96, 0.07, 10.45], "Zr89": [4.03, 5.82, 8.24], "Zr95": [1.38, 3.37, 7.48], "Zr97": [8.0, 6.56, 7.57], "Zr104": [5.69, 6.81, 4.75], "Br108": [5.49, 8.21, 7.08]}}, {"charge": "−1", "unpaired_electrons": 2, "carriers": "some trapped elsewhere in the film", "lowest_of_the_charges_tried_at_fermi_levels": "above 4.86 eV", "formation_energy_in_r2scan_ev": 7.62, "correction_included_in_hse06_ev": 0.0, "bonds_of_the_added_Br": "Zr at 2.73, Zr at 3.04, Zr at 3.06, Zr at 3.07 Å", "atoms_with_most_spin": [{"atom": "Zr91", "spin": 0.35, "from_the_added_atom_angstrom": 3.1, "bonds": "O at 2.02, O at 2.09, O at 2.11, O at 2.12, O at 2.22, Br at 3.07 Å"}, {"atom": "Zr87", "spin": 0.34, "from_the_added_atom_angstrom": 5.4, "bonds": "O at 2.10, O at 2.13, O at 2.13, O at 2.15, O at 2.17, O at 2.19 Å"}, {"atom": "Zr81", "spin": 0.29, "from_the_added_atom_angstrom": 5.0, "bonds": "O at 2.04, O at 2.06, O at 2.07, O at 2.07, O at 2.20, O at 2.33 Å"}, {"atom": "Zr98", "spin": 0.28, "from_the_added_atom_angstrom": 6.7, "bonds": "O at 2.06, O at 2.12, O at 2.13, O at 2.13, O at 2.14, O at 2.25 Å"}], "other_minima": [{"uncorrected_energy_over_this_in_hse06_ev": 0.04, "unpaired_electrons": 0}, {"uncorrected_energy_over_this_in_hse06_ev": 0.12, "unpaired_electrons": 0}], "unpaired_electrons_tried_in_either_method": [0, 2], "starts": {"HSE06": 3, "r²SCAN": 16}, "largest_force_ev_per_angstrom": 0.025, "relaxed_positions_of_atoms_that_moved_over_0.15_angstrom": {"O10": [4.0, 4.11, 9.5], "O15": [4.69, 7.0, 9.9], "O18": [2.26, 5.15, 7.64], "O39": [6.19, 2.4, 7.88], "O45": [7.11, 5.85, 5.79], "O52": [2.87, 10.17, 2.91], "O59": [2.67, 7.51, 7.75], "O67": [6.06, 5.08, 8.21], "Zr89": [4.03, 5.81, 8.27], "Zr95": [1.39, 3.39, 7.47], "Zr97": [7.97, 6.55, 7.59], "Zr104": [5.69, 6.81, 4.76], "Br108": [5.48, 8.23, 7.08]}}]}